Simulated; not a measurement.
{"formula": "La3FeZn", "space_group": "C2/m", "property": "magnetic moments under pressure", "method": {"name": "r²SCAN, from cells of slightly less and more volume with the shape and atoms relaxed, at 0 K", "program": "dft", "known_error": "In our tests of r²SCAN on three strongly magnetic metals, the net moment's fall with pressure was within 12% of the measured one in two of them, but three times too small in YFe₂, and in 29 crystals whose d ln m/d ln V was 1 or more, another meta-GGA found no magnetic order in half, and typically differed by a factor of two in the rest."}, "notes": ["The remaining notes are on the crystal's structure and ground state.", "r²SCAN puts the magnetic metals Cr, Fe and Co too low in energy beside many of their compounds, so one that has been made can seem unstable, most of all where that element is among its competing phases.", "r²SCAN can give a metal moments that are too large, or that the real one lacks, and can choose the wrong order."], "caution": "The crystal's structure or ground state is in some doubt; see the notes after the results.", "structure": {"cell": {"a": 16.718, "b": 3.767, "c": 9.015, "beta": 88.45}, "sites": [["La", "4i", 0.0509, 0, 0.3038], ["La", "4i", 0.24, 0, 0.6913], ["La", "4i", 0.4018, 0, 0.0596], ["Fe", "4i", 0.219, 0, 0.0599], ["Zn", "4i", 0.4029, 0, 0.4293]], "relaxed_in": "r²SCAN", "starting_structure": "a calculated one from the Alexandria database"}, "values": {"log_moment_slope_with_log_volume": 1.15, "hydrostatic_bulk_modulus_GPa": 30.9}, "ground_state": {"method": "r²SCAN", "program": "dft", "energy_above_hull_meV_per_atom": 126, "magnetic_order": "antiferromagnetic", "kind_of_order_is_decided_in_this_method": false}, "notes_on_the_results": {"notes": ["With 2% less and more volume (steps of 0.02 in ln V), and the shape and atoms relaxed, in the same magnetic order, the pressure changes by +0.64 and −0.59 GPa, which is a bulk modulus of 30.9 GPa. Each 1% of volume changes a by 0.25%, b by 0.52% and c by 0.23%, and the angles too.", "The integral of the spin density's size, which is 0.87 μB per atom, changes by −2.38% when squeezed and by +2.24% when stretched, so d ln m/d ln V is 1.15.", "The remaining notes are on the crystal's structure and ground state.", "The magnetic order is undecided, since the lowest states are too close to rank with confidence.", "In its magnetic order, a distortion shifts atoms by up to 0.04 Å, which is averaged out in the structure that is given."]}, "run_times": {"this_property": ["r²SCAN relaxation in a fixed cell, 9 runs (40 atoms, 80 k-points, spin-polarised): from 5.0 min (3 steps) to 22 min (5 steps) on 16 vCPUs, summing to 88 min."]}}